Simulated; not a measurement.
{"formula": "LiTl2RuCl6", "space_group": "P-3m1", "property": "Bader charges", "method": {"name": "r²SCAN+rVV10, with Bader's analysis of the density", "program": "our DFT code", "known_error": "In our tests on over 100 crystals, our DFT code's and VASP's mean charges of an element differed by 0.01 e in the median, and by about 0.3 e at most, in perchlorates, where our DFT code's match a calculation with all the electrons."}, "notes": ["A Bader charge is not an oxidation state: in a salt it's usually smaller, and in an alloy it also counts how the atoms share the space.", "Our own script averages the atoms' charges, and gives any maximum of the density on a bond between two like atoms of a non-metal or metalloid to those atoms.", "The values leave out spin–orbit coupling.", "The remaining notes are on the crystal's structure and ground state.", "Without a U, the gap in r²SCAN+rVV10 of a compound with moments on an open d shell can be several times too narrow.", "The magnetic orders were compared without spin–orbit coupling, which is strong on Ru, and can change which is lowest.", "r²SCAN+rVV10 can choose the wrong magnetic order, or give one to a crystal that really has none."], "caution": "The crystal's structure or ground state is in some doubt; see the notes after the results.", "values": {"mean_charges_e": {"Li": 0.9, "Tl": 0.8, "Ru": 1.17, "Cl": -0.61}, "mean_basin_volumes_Å3": {"Li": 3.3, "Tl": 30.4, "Ru": 13.1, "Cl": 26.7}}, "structure": {"cell": {"a": 6.829, "c": 5.883}, "sites": [["Li", "1a", 0, 0, 0], ["Tl", "2d", "1/3", "2/3", 0.2857], ["Ru", "1b", 0, 0, 0.5], ["Cl", "6i", 0.1634, 0.8366, 0.7327]], "relaxed_in": "r²SCAN+rVV10", "starting_structure": "a calculated one, made by putting other elements into a structure from the Materials Project or the Crystallography Open Database and relaxing it with the learned potential PET-OMat"}, "ground_state": {"method": "r²SCAN+rVV10", "program": "our DFT code", "energy_above_hull_meV_per_atom": 8, "magnetic_order": "antiferromagnetic"}, "notes_on_the_results": {"notes": ["The remaining notes are on the crystal's structure and ground state.", "In its magnetic order, a distortion strains the crystal by up to 0.9% and shifts atoms by up to 0.02 Å, which is averaged out in the structure that is given."]}, "run_times": {"this_property": ["Our DFT code, r²SCAN+rVV10 single point with Bader charges (20 atoms, 144 k-points, spin-polarised): 2.5 min on 16 vCPUs (Intel Xeon)."]}}